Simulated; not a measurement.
{"formula": "C22H28Cd3N2O14P2", "space_group": "P-1", "property": "effective masses", "method": {"name": "r²SCAN+rVV10 without spin–orbit coupling or phonons, as the bare bands' conductivity masses, averaged over each edge's carriers at 300 K", "program": "The DFT code and BoltzTraP2 26.3.1"}, "notes": ["A carrier's mass is the harmonic mean over directions.", "The distance to the next band is the least at one k-point, among the states within 0.1 eV of the edge.", "A density-of-states mass gives the effective density of states at 300 K, and can lie under the conductivity mass where a band isn't parabolic.", "Values are capped at 50 mₑ. A heavier mass is only rough, and the interpolation's noise can make it far too light.", "Coordinates of k are in the reciprocal axes of the conventional cell.", "The remaining notes are on the crystal's structure and ground state.", "The gap in r²SCAN+rVV10 is typically 20 to 30% too narrow, by our tests."], "caution": "Some of these results are doubtful; see the notes after them.", "structure": {"cell": {"a": 7.693, "b": 9.166, "c": 9.537, "alpha": 104.72, "beta": 92.96, "gamma": 102.59}, "sites": [["N", "2i", 0.4189, 0.6051, 0.2276], ["H", "2i", 0.0102, 0.376, 0.8441], ["H", "2i", 0.0368, 0.573, 0.3966], ["H", "2i", 0.0933, 0.4731, 0.0761], ["H", "2i", 0.0621, 0.8839, 0.6985], ["H", "2i", 0.201, 0.3798, 0.4293], ["H", "2i", 0.2945, 0.9385, 0.5367], ["H", "2i", 0.2184, 0.3236, 0.2397], ["H", "2i", 0.2815, 0.7768, 0.3025], ["H", "2i", 0.2957, 0.7308, 0.1122], ["H", "2i", 0.3039, 0.3621, 0.7413], ["H", "2i", 0.3839, 0.1971, 0.6581], ["H", "2i", 0.3987, 0.6405, 0.4519], ["H", "2i", 0.4133, 0.5074, 0.1384], ["H", "2i", 0.5047, 0.4904, 0.3709], ["Cd", "1a", 0, 0, 0], ["Cd", "2i", 0.4463, 0.8332, 0.8379], ["C", "2i", 0.0352, 0.9345, 0.6114], ["C", "2i", 0.0564, 0.4874, 0.299], ["C", "2i", 0.0937, 0.5646, 0.1753], ["C", "2i", 0.1171, 0.6376, 0.7499], ["C", "2i", 0.1303, 0.0306, 0.4082], ["C", "2i", 0.165, 0.9644, 0.5202], ["C", "2i", 0.2152, 0.4216, 0.3319], ["C", "2i", 0.272, 0.682, 0.2042], ["C", "2i", 0.2733, 0.0712, 0.3155], ["C", "2i", 0.392, 0.5418, 0.3574], ["C", "2i", 0.3984, 0.2926, 0.7566], ["P", "2i", 0.3502, 0.2172, 0.9145], ["O", "2i", 0.1253, 0.7565, 0.8557], ["O", "2i", 0.1472, 0.1772, 0.9077], ["O", "2i", 0.233, 0.0656, 0.1827], ["O", "2i", 0.2532, 0.6166, 0.6859], ["O", "2i", 0.4336, 0.1152, 0.3727], ["O", "2i", 0.4336, 0.0785, 0.9039], ["O", "2i", 0.4499, 0.343, 0.0502]], "relaxed_in": "r²SCAN+rVV10", "starting_structure": "a measured one from the Crystallography Open Database"}, "values": {"electron_mass_mₑ": 15, "electron_masses_by_direction_mₑ": {"along a": 6.9, "at 3° from c": 21, "normal to the ac plane": "over 50"}, "electron_density_of_states_mass_mₑ": 9.6, "effective_density_of_conduction_states_at_300_K_per_cm3": 7.5e+20, "conduction_bottom_at": "Γ", "distance_to_the_next_conduction_band_eV": 0.98, "hole_mass_mₑ": 11, "hole_masses_by_direction_mₑ": {"at 13° from b": 7.1, "at 10° from the normal to the bc plane": 14, "at 20° from the normal to the ab plane": 18}, "hole_density_of_states_mass_mₑ": 10, "effective_density_of_valence_states_at_300_K_per_cm3": 8.4e+20, "valence_top_at": "near k = (−0.27, 0.36, 0.3)", "distance_to_the_next_valence_band_eV": 0.0}, "ground_state": {"method": "r²SCAN+rVV10", "program": "dft", "energy_above_hull_meV_per_atom": 142, "magnetic_order": "none"}, "notes_on_the_results": {"notes": ["Electrons, whose edge lies at Γ: 6.88 mₑ along a, 21.0 at 3° from c and 1300 normal to the ac plane, with a harmonic mean of 15.5. Their density-of-states mass, with all bands and valleys, is 9.65 mₑ. At the edge's own wavevector, the next band lies 1.11 eV higher. Among the states within 0.1 eV of the edge, that vertical distance falls to about 0.98 eV.", "HSE06 puts the conduction bottom at zone-boundary point k = (0, 0.5, 0), so the electrons' masses may differ from these.", "HSE06 puts the valence top at zone-boundary point k = (0, 0.5, 0), so the holes' masses may differ from these."], "on_the_method": {"known_error": "We have no test on bands as narrow as its electrons' and holes', whose masses depend strongly on the functional, and whose real carriers often hop as small polarons."}}, "run_times": {"this_property": ["r²SCAN+rVV10 single point with band energies, 6 runs (71 atoms, 18 k-points): from 9 s (bands at 28 k-points) to 90 s (bands at 290 k-points) on 16 vCPUs, summing to 4.9 min.", "BoltzTraP2, band interpolation and Boltzmann transport (71 atoms, 8 bands, 328 irreducible k-points): 4 s on 4 vCPUs (AMD EPYC).", "Together these used 79 vCPU-minutes."]}}